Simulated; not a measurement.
{"formula": "K2PdSe2", "space_group": "Immm", "property": "phonon spectrum", "method": {"name": "harmonic phonons by finite displacements in r²SCAN+rVV10", "program": "The DFT code for the forces and phonopy 4.13 for the interpolation, with our own scripts for the force constants and sums", "known_error": "In our tests of r²SCAN on insulators without moments, the highest optical frequency at Γ, without any longitudinal shift, was typically 1.3% from the measured one (91 crystals) and the entropy at 298 K 1.2% (62), with nine in ten within about 6 and 4%, but one soft polar mode was 30% too low."}, "notes": ["The force constants are from frozen waves at 5 distinct wavevectors, on a superlattice that is at least 7 Å across.", "The LO–TO splitting is from Born charges and ε∞ found by perturbation theory with r²SCAN.", "The optical frequencies at Γ are without the shift of the longitudinal modes.", "On a superlattice under 10 Å across the displacements may be off by 5% or more, since it has few of the long waves on which they rest.", "The sums over the modes are given whether or not the crystal survives to each temperature, and leave out anharmonicity and thermal expansion.", "An instability between the calculated wavevectors could be missed, as could a weak one to a uniform strain.", "The Debye temperature is that of a Debye spectrum with the same mean frequency, and can lie far from the usual one, which rests on the sound waves.", "The dispersion's lines are in the reciprocal axes of the conventional cell, and run from Γ up to the wave that doubles the primitive cell. A point with * is interpolated, which is least sure for the lowest branches, and can make a real mode imaginary. At ζ = 0 the longitudinal modes have their shift for that direction. On a superlattice under 10 Å across, a low mode with * can be off by half or more, as one was in our test of HfVGe.", "Wavevectors q are in the reciprocal axes of the conventional cell."], "caution": "The crystal's structure or ground state is in some doubt; see the notes after the results.", "values": {"has_imaginary_modes": false, "highest_frequency_cm-1": 248, "optical_frequencies_at_gamma_cm-1": [66, 86, 95, 103, 121, 135, 135, 151, 166, 202, 229, 234], "highest_longitudinal_frequency_at_gamma_cm-1": 248, "frequencies_at_zone_boundary_cm-1": {"q = (0, 0, 1)": [32, 47, 77, 78, 81, 90, 93, 128, 132, 133, 166, 171, 197, 230, 233], "q = (0, 1/2, 1/2)": [44, 45, 69, 70, 81, 83, 105, 115, 129, 148, 155, 170, 197, 227, 236], "q = (1/2, 0, 1/2)": [64, 69, 98, 99, 100, 112, 122, 130, 131, 146, 149, 160, 191, 227, 227], "q = (1/2, 1/2, 0)": [65, 86, 92, 92, 95, 108, 125, 132, 133, 139, 146, 169, 188, 221, 229]}, "dispersion_cm-1": {"(ζ, 0, 0)": {"ζ = 0": [0, 0, 0, 66, 86, 103, 106, 121, 135, 135, 151, 166, 202, 234, 248], "ζ = 1/4*": [30, 67, 74, 88, 100, 102, 116, 119, 129, 140, 145, 169, 187, 230, 244], "ζ = 1/2*": [58, 72, 85, 99, 114, 117, 122, 125, 136, 140, 150, 160, 190, 227, 227], "ζ = 3/4*": [62, 71, 89, 94, 104, 109, 117, 118, 118, 131, 151, 166, 182, 230, 239], "ζ = 1": [32, 47, 77, 78, 81, 90, 93, 128, 132, 133, 166, 171, 197, 230, 233]}, "(0, ζ, 0)": {"ζ = 0": [0, 0, 0, 66, 86, 95, 121, 128, 135, 135, 151, 166, 202, 229, 239], "ζ = 1/4*": [20, 26, 38, 70, 86, 90, 117, 120, 130, 145, 150, 168, 201, 228, 238], "ζ = 1/2*": [41, 44, 60, 77, 81, 84, 110, 114, 127, 144, 156, 170, 198, 227, 237], "ζ = 3/4*": [39, 55, 62, 81, 84, 87, 94, 126, 130, 134, 166, 168, 197, 229, 235], "ζ = 1": [32, 47, 77, 78, 81, 90, 93, 128, 132, 133, 166, 171, 197, 230, 233]}, "(0, 0, ζ)": {"ζ = 0": [0, 0, 0, 66, 86, 95, 103, 124, 135, 135, 166, 185, 202, 229, 234], "ζ = 1/4*": [12, 18, 31, 68, 86, 95, 101, 124, 134, 135, 166, 183, 201, 229, 234], "ζ = 1/2*": [22, 34, 57, 71, 83, 94, 97, 124, 133, 134, 166, 179, 199, 230, 233], "ζ = 3/4*": [29, 44, 72, 76, 81, 92, 93, 126, 132, 133, 166, 174, 197, 230, 233], "ζ = 1": [32, 47, 77, 78, 81, 90, 93, 128, 132, 133, 166, 171, 197, 230, 233]}}, "density_of_states": {"bin_width_cm-1": 20, "percent_of_modes": [0, 2, 6, 10, 15, 14, 18, 8, 9, 5, 0, 13, 1]}, "mean_frequency_cm-1": 130, "mean_frequency_by_element_cm-1": {"K": 115, "Pd": 146, "Se": 137}, "debye_temperature_of_the_mean_frequency_K": 250, "widest_gap_cm-1": 19, "branch_groups": [{"branches": 13, "range_cm-1": [0, 202], "kinetic_energy_percent": {"K": 46, "Se": 40, "Pd": 14}}, {"branches": 2, "range_cm-1": [221, 248], "kinetic_energy_percent": {"Pd": 58, "Se": 41}}], "zero_point_energy_meV_per_atom": 24.2, "vibrational_free_energy_meV_per_atom": {"50 K": 23, "100 K": 18, "200 K": -6, "298 K": -42, "600 K": -195, "1000 K": -458}, "vibrational_entropy_J_per_K_mol_atoms": {"50 K": 5.3, "100 K": 15.4, "200 K": 30.0, "298 K": 39.4, "600 K": 56.5, "1000 K": 69.2}, "isochoric_heat_capacity_J_per_K_mol_atoms": {"50 K": 10.1, "100 K": 18.5, "200 K": 23.0, "298 K": 24.0, "600 K": 24.7, "1000 K": 24.9}, "isochoric_specific_heat_at_298_K_J_per_g_K": 0.351, "mean_on_site_force_constant_N_per_m": {"K": 33, "Pd": 166, "Se": 104}, "rms_displacement_along_one_axis_at_298_K_Å": {"K": 0.14, "Pd": 0.099, "Se": 0.112}, "rms_displacement_along_one_axis_at_0_K_Å": {"K": 0.064, "Pd": 0.039, "Se": 0.045}, "rms_displacement_by_axis_at_298_K_Å": {"K": {"a": 0.14, "b": 0.145, "c": 0.134}, "Pd": {"a": 0.083, "b": 0.095, "c": 0.117}, "Se": {"a": 0.097, "b": 0.092, "c": 0.14}}}, "structure": {"cell": {"a": 3.752, "b": 7.364, "c": 9.572}, "sites": [["K", "4i", 0, 0, 0.3033], ["Pd", "2b", 0, 0.5, 0.5], ["Se", "4g", 0, 0.2227, 0]], "relaxed_in": "r²SCAN+rVV10", "starting_structure": "a calculated one from the Materials Project"}, "ground_state": {"method": "r²SCAN+rVV10", "program": "dft", "energy_above_hull_meV_per_atom": 0, "magnetic_order": "none"}, "notes_on_the_results": {"notes": ["The zone's boundary is listed only where a wave doubles the cell. The softest mode there has 53% of its kinetic energy on Se, 33% on Pd and 15% on K, and moves the atoms mostly along a.", "The remaining notes are on the crystal's structure and ground state.", "Learned potentials relaxed some other structures of this formula and put them higher, and DFT didn't calculate them, so one may still be lower.", "At its size, the gap in r²SCAN+rVV10 is typically 20 to 40% too narrow, by our tests, and can be under half the real one."]}, "run_times": {"this_property": ["r²SCAN+rVV10 single point, 7 runs (5 atoms, 256 k-points): 15 to 28 s each on 4 vCPUs (AMD EPYC), summing to 3.0 min.", "r²SCAN+rVV10 single point, 19 runs (10 atoms, 128 k-points): 12 to 18 s each on 16 vCPUs (AMD EPYC), summing to 4.5 min.", "r²SCAN DFPT permittivity and Born charges with their ground state (5 atoms, 135 k-points, further k-points of its own for the field's response): 55 s on 4 vCPUs (AMD EPYC).", "phonopy, phonon spectrum and thermal properties from given force constants (5 atoms): 2 s on 4 vCPUs (AMD EPYC).", "phonopy, phonon density of states from given force constants (5 atoms): 2 s on 4 vCPUs (AMD EPYC).", "phonopy, phonon dispersion from given force constants (5 atoms): 2 s on 4 vCPUs (AMD EPYC).", "Together these used 89 vCPU-minutes."]}}